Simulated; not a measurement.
{"formula": "MgC2", "space_group": "P4_2/mnm", "property": "shifts of the vibrations at Γ with pressure", "method": {"name": "harmonic modes at Γ, from force constants by perturbation theory in r²SCAN, in cells with 2% less and more volume, with the shape and atoms relaxed", "program": "The DFT code, with our own scripts for the modes and their slopes", "known_error": "In our tests on 14 insulators without moments, half of 62 measured slopes, all under 10 cm⁻¹ per GPa, were met within 0.4, and nine in ten within 1.1."}, "notes": ["A Grüneisen parameter is −d ln ν/d ln V, and a slope is that times the frequency over the bulk modulus, both at zero pressure and 0 K.", "A line whose frequency is imaginary or zero is given no shift.", "In our tests, two codes' Grüneisen parameters differed by up to 0.15 for lines above 170 cm⁻¹, and mostly by up to 0.4 for those from 90 to 150, and none under 90 was compared. For a line near 90 cm⁻¹ that pressure softens fast, they were −5.9 and −4.4.", "Polar modes are taken at their transverse frequencies.", "A negative frequency is an imaginary one.", "The remaining notes are on the crystal's structure and ground state.", "The gap in r²SCAN is typically 20 to 30% too narrow, by our tests."], "caution": "Some of these results are doubtful; see the notes after them.", "structure": {"cell": {"a": 3.936, "c": 4.935}, "sites": [["Mg", "2a", 0, 0, 0], ["C", "4f", 0.3882, 0.3882, 0]], "relaxed_in": "r²SCAN", "starting_structure": "a calculated one from the Materials Project"}, "values": {"highest_mode_slope_cm-1_per_GPa": null, "highest_mode_gruneisen_parameter": null, "least_gruneisen_parameter_of_modes_from_50_cm-1": null, "modes": [{"frequency_cm-1": -110, "symmetry": "Eu", "allowed_in": "infrared", "gruneisen_parameter": null, "slope_cm-1_per_GPa": null, "kinetic_energy_and_motion": "Mg 66%, C 34%"}, {"frequency_cm-1": 162, "symmetry": "Eu", "allowed_in": "infrared", "gruneisen_parameter": null, "slope_cm-1_per_GPa": null, "kinetic_energy_and_motion": "C 66%, Mg 34%; shifts C₂ groups"}, {"frequency_cm-1": 193, "symmetry": "B1u", "allowed_in": "neither Raman nor infrared", "gruneisen_parameter": null, "slope_cm-1_per_GPa": null, "kinetic_energy_and_motion": "Mg 100%; stretches Mg–C"}, {"frequency_cm-1": 214, "symmetry": "A2u", "allowed_in": "infrared", "gruneisen_parameter": null, "slope_cm-1_per_GPa": null, "kinetic_energy_and_motion": "C 50%, Mg 50%; stretches Mg–C"}, {"frequency_cm-1": 345, "symmetry": "B1g", "allowed_in": "Raman", "gruneisen_parameter": null, "slope_cm-1_per_GPa": null, "kinetic_energy_and_motion": "C 100%; turns C₂ groups"}, {"frequency_cm-1": 355, "symmetry": "Eg", "allowed_in": "Raman", "gruneisen_parameter": null, "slope_cm-1_per_GPa": null, "kinetic_energy_and_motion": "C 100%; turns C₂ groups"}, {"frequency_cm-1": 382, "symmetry": "A2g", "allowed_in": "neither Raman nor infrared", "gruneisen_parameter": null, "slope_cm-1_per_GPa": null, "kinetic_energy_and_motion": "C 100%; turns C₂ groups"}, {"frequency_cm-1": 406, "symmetry": "B1u", "allowed_in": "neither Raman nor infrared", "gruneisen_parameter": null, "slope_cm-1_per_GPa": null, "kinetic_energy_and_motion": "C 100%; shifts C₂ groups"}, {"frequency_cm-1": 526, "symmetry": "Eu", "allowed_in": "infrared", "gruneisen_parameter": null, "slope_cm-1_per_GPa": null, "kinetic_energy_and_motion": "C 50%, Mg 50%; stretches Mg–C"}, {"frequency_cm-1": 1971, "symmetry": "A1g", "allowed_in": "Raman", "gruneisen_parameter": null, "slope_cm-1_per_GPa": null, "kinetic_energy_and_motion": "C 100%; stretches C–C"}, {"frequency_cm-1": 1978, "symmetry": "B2g", "allowed_in": "Raman", "gruneisen_parameter": null, "slope_cm-1_per_GPa": null, "kinetic_energy_and_motion": "C 100%; stretches C–C"}], "bulk_modulus_GPa": 79, "percent_change_of_axes_for_1_percent_of_volume": {"a": 0.23, "c": 0.54}}, "ground_state": {"method": "r²SCAN", "program": "dft", "energy_above_hull_meV_per_atom": 310, "magnetic_order": "none"}, "notes_on_the_results": {"notes": ["An imaginary frequency means that in r²SCAN the crystal would distort along that vibration. Moving the atoms along the vibration at 110i cm⁻¹ would lower the space group to Amm2 or Pmn2_1, or further, depending on how its components are combined.", "No shift counts as a value, since the structure is unstable as calculated.", "Its harmonic spectrum, by frozen waves, has a mode of 118i cm⁻¹ at Z, so the crystal may distort at 0 K, and all of this is for the undistorted structure."]}, "run_times": {"this_property": ["r²SCAN relaxation in a fixed cell, 5 runs (6 atoms, 490 k-points): from 5 s (1 step) to 9 s (4 steps) on 4 vCPUs (AMD EPYC), summing to 33 s.", "r²SCAN DFPT Γ-point phonons with their ground state, 3 runs (6 atoms, 108 k-points): 16 to 17 s each on 4 vCPUs (AMD EPYC), summing to 50 s.", "Together these used 5.5 vCPU-minutes."]}}